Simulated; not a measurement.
{"property": "XPS core-level shifts at a defect", "host": "monoclinic HfO₂", "formula": "HfO2", "space_group": "P2_1/c", "defect": "S on a site of O next to an interstitial Cu", "symbol": "S_O–Cu_i(+1)", "charge": 1, "series": ["Core-level shifts of S in monoclinic HfO₂", "Core-level shifts of Cu in monoclinic HfO₂", "Core-level shifts of the host's atoms around a guest on a site of O next to an interstitial Cu in monoclinic HfO₂"], "method": "Every value is calculated by DFT, and not measured, in the plane-wave PAW program VASP 6.6.1. The cell has 144 sites, on a lattice from r²SCAN in our DFT code, with one mean-value k-point, a cutoff of 410 eV, a finer grid for the density than usual and the PAW files Cu, Hf_sv_GW, O and S_GW. The start is the lowest state of this charge in an earlier search of many sites, shapes and spins, in r²SCAN and HSE06. Its relaxation is in the meta-GGA r²SCAN, as a closed shell. That state's bonds, charges and core levels are used to choose at most three atoms, within 5.5 Å of the defect. On that structure, r²SCAN, the screened hybrid HSE06 and the GGA PBEsol give each one's binding energy as the difference of two total energies (ΔSCF), without and with a whole core hole. Its electron leaves the cell, the valence electrons relax, and the atoms and the other core electrons are held. The hole has no spin, and there is no spin–orbit coupling. Such an energy holds a constant of the PAW file, so only its shift is given, from a reference in the same supercell. Our own code aligns each cell with the perfect one by its far atoms' core levels, and takes out the potential of a charged defect's images, as Kumagai and Oba's point charges (Phys. Rev. B 89, 195205) in the crystal's calculated static permittivity. Bader charges are from critic2, with the smooth valence density summed in the whole density's basins, so they can differ from all-electron ones. The warm-ups start from neutral atoms' density, which in a charged cell draws a harmless warning from VASP's mixer (BRMIX).", "definitions": "A positive shift is to a higher binding energy. It's that between two peaks of one sample, with one Fermi level, in the limit of few defects. A defect that moves the Fermi level also moves all the peaks together, which isn't counted. A charged defect's own potential is counted, with no screening by free carriers or by a nearby defect of the other sign. The initial-state part is from the Kohn–Sham core level in the ground state, and the screening part is the rest, which is negative where the electrons screen the hole better than at the reference. The final state is the one that an SCF with a closed shell reached, and there are no satellites, widths or intensities. Few atoms lie beside a dilute defect, so a shift doesn't show that its peak could be seen. A small v is a vacancy.", "lab_check": "This method missed its lab check, whose mark was a mean miss of 25%. On 36 shifts of a host's atom with one or two known bonds changed, r²SCAN's mean miss was 0.63 eV, or 56% of the measured shifts' mean size (59% in HSE06 and 52% in PBEsol). Of the 34 that were measured at 0.3 eV or more, it gave 33 the right sign and 1 almost no shift, but it gave the smaller shift of Si–H in silicon the wrong sign. All are lines of O, C, Si, Ge or As, so no metal's line was checked, and none was measured at a lone defect in a bulk crystal. They are of the same bond at a surface, at an interface or in a film, where its strain, screening and charge differ. Our shift was too large in 13 of the 14 where our defect was charged (mostly O–H), and too small in 15 of the 22 where it was neutral. On 6 shifts between two forms of a guest, mostly in heavily doped or implanted samples, r²SCAN's mean miss was 2.55 eV (89%), with every sign right. Most of that miss is from two shifts in SiO₂ between forms of opposite charge, which it made about 2.5 times too large.", "known_error": "In our tests in r²SCAN, a cell about twice as large moved 35 shifts at 16 charged defects by a mean 0.02 eV (1.5% of their mean size) and at most 0.08, and 12 shifts at 6 neutral ones by a mean 0.04 eV (6%) and at most 0.15, at a deep defect in silicon. A cutoff of 600 eV with harder PAW files for the light elements moved 20 shifts by a mean 0.01 eV (0.7%). Like atoms' core levels in the perfect cells differ by up to 0.04 eV, and mostly by under 0.01, so a shift of under 0.1 eV means little. Searching 61 defects again, with three times the random moves, found a lower state at 7 of their 183 stable charges (4%).", "notes": ["A list of an atom's neighbours stops at twelve or fourteen, and may skip mere contacts, so more atoms can lie within its range of lengths.", "In our tests on a few gas molecules, the frozen core of this PAW file for S made S 2p shifts about 6% larger than all-electron ΔSCF's in PySCF.", "In our tests on a few gas molecules, this PAW file for Hf, with its frozen core, made Hf 4f shifts from the HfO₂ molecule's line about 0.3 eV (19%) larger than all-electron ΔSCF's in PySCF."], "lines": [{"line": "S 2p", "atom": "S1", "which": "the defect's own S", "neighbours_in_r²SCAN": "1 Cu at 2.20 Å, 5 Hf at 2.41 to 3.16 Å and 5 O at 2.66 to 2.85 Å", "Bader_charge_in_r²SCAN_e": -1.04, "against": "the line of S_O(0) in the same crystal", "shift_eV": {"r²SCAN": 0.78, "HSE06": 0.78, "PBEsol": 0.77}, "agreement_between_methods": "The three methods agree on the sign. They span 0.01 eV, or 1% of their mean size.", "parts_in_r²SCAN_eV": {"initial_state": 0.84, "screening": -0.06}, "alignment_and_images_included_in_r²SCAN_eV": 0.27, "reference_sites_in_r²SCAN": [{"neighbours": "5 Hf at 2.37 to 3.18 Å and 8 O at 2.68 to 3.00 Å", "Bader_charge_e": -1.12}]}, {"line": "Cu 2p", "atom": "Cu2", "which": "the defect's own Cu", "neighbours_in_r²SCAN": "4 O at 1.99 to 2.56 Å, 1 S at 2.20 Å and 3 Hf at 2.60 to 2.78 Å", "Bader_charge_in_r²SCAN_e": 0.57, "against": "the line of Cu_Hf(-3) in the same crystal", "shift_eV": {"r²SCAN": 3.33, "HSE06": 3.4, "PBEsol": 3.17}, "agreement_between_methods": "The three methods agree on the sign. They span 0.23 eV, or 7% of their mean size.", "parts_in_r²SCAN_eV": {"initial_state": 3.75, "screening": -0.42}, "alignment_and_images_included_in_r²SCAN_eV": 0.99, "reference_sites_in_r²SCAN": [{"neighbours": "4 O at 1.96 to 2.48 Å", "Bader_charge_e": 0.78}]}, {"line": "Hf 4f", "atom": "Hf7", "which": "the Hf whose bonds the defect changes most, or one of several such, which is on or near a site of its own, 2.4 Å from the nearest part of the defect", "neighbours_in_r²SCAN": "6 O at 2.06 to 2.31 Å, 1 S at 2.43 Å and 1 Cu at 2.66 Å", "Bader_charge_in_r²SCAN_e": 2.53, "against": "the line of Hf in the perfect crystal", "shift_eV": {"r²SCAN": -0.09, "HSE06": -0.05, "PBEsol": -0.09}, "agreement_between_methods": "The three methods agree that it's within 0.1 eV of zero. They span 0.04 eV.", "parts_in_r²SCAN_eV": {"initial_state": 0.14, "screening": -0.23}, "alignment_and_images_included_in_r²SCAN_eV": 0.34, "reference_sites_in_r²SCAN": [{"neighbours": "7 O at 2.04 to 2.25 Å", "Bader_charge_e": 2.66}]}], "structure_in_r²SCAN": {"shape": "One S lies 0.76 Å from a 3-fold site of O, with 1 Cu at 2.20 Å, 3 Hf at 2.41 to 2.56 Å and 8 O at 2.66 to 3.02 Å. One Cu lies between the sites, with 4 O at 1.99 to 2.56 Å, 1 S at 2.20 Å and 3 Hf at 2.60 to 2.78 Å. Those two atoms are 2.20 Å apart. The site of O that holds S is of kind 2 of 2, which has 3 Hf at 2.04 to 2.14 Å in the perfect crystal.", "largest_force_eV_per_Å": 0.03, "triplet_above_the_closed_shell_at_this_structure_and_k_point_eV": 3.54, "nearest_and_most_shifted_atoms": {"columns": "atom, x, y and z (Å from the defect's middle), Bader charge (e), and initial-state shift (eV; Cu 2p, Hf 4f, O 1s and S 2p) from its own site in the perfect crystal, or for one of the defect's own atoms from its reference", "rows": ["S1 -0.579 0.808 0.474 -1.04 +0.84", "Cu2 0.579 -0.808 -0.474 +0.57 +3.75", "O3 0.189 -2.212 0.887 -1.29 +0.86", "O4 2.472 -0.076 -0.990 -1.35 +0.73", "O5 0.173 -0.478 -2.589 -1.30 +0.64", "Hf6 1.668 1.646 0.233 +2.53 +0.13", "Hf7 -1.728 -1.310 0.752 +2.53 +0.14", "Hf8 -1.046 1.114 -2.023 +2.59 +0.41", "O9 0.706 -3.047 -1.715 -1.30 +0.29", "Hf10 1.960 -1.597 -2.525 +2.61 +0.20", "O11 0.458 3.238 0.817 -1.29 +0.10", "O12 -2.617 -0.123 -1.013 -1.36 +0.19", "O13 2.117 0.044 1.613 -1.36 +0.25", "O14 -0.894 -0.723 2.733 -1.30 +0.03", "O15 -2.147 2.668 -0.847 -1.35 +0.13", "O16 0.744 2.106 -1.695 -1.30 +0.25", "Hf17 1.456 -3.737 0.168 +2.66 +0.32", "O18 2.661 2.564 1.841 -1.34 +0.36", "O19 3.118 2.664 -0.827 -1.34 +0.34", "O20 -2.639 -2.764 1.884 -1.33 +0.48"]}, "references": {"Cu_Hf(-3)": "One Cu lies 0.73 Å from a 7-fold site of Hf, with 4 O at 1.96 to 2.48 Å.", "S_O(0)": "One S lies 0.70 Å from a 3-fold site of O, with 4 Hf at 2.37 to 3.05 Å and 8 O at 2.68 to 3.00 Å. The site of O that holds S is of kind 2 of 2, which has 3 Hf at 2.04 to 2.14 Å in the perfect crystal."}, "primitive_cell_Å": ["5.1136 0.0000 -0.0068", "0.0000 5.1816 0.0000", "-0.8647 0.0000 5.2237"], "supercell_matrix": [[-1, 2, -1], [1, 2, 1], [2, -1, -1]], "nearest_image_Å": 12.4}, "run_times": ["r²SCAN relaxation in VASP, with core levels and a triplet's single point, 3 runs (144 to 145 atoms): 697 to 3,014 s each on 16 vCPUs (AMD EPYC, Intel Xeon).", "r²SCAN relaxation of the perfect cell in VASP, with core levels (144 atoms): 401 s on 16 vCPUs (AMD EPYC).", "r²SCAN single point in VASP, and its Bader charges in critic2, 4 runs (144 to 145 atoms): 358 to 658 s each on 16 vCPUs (AMD EPYC, Intel Xeon).", "r²SCAN single points without a core hole and with each, in VASP, from a semilocal warm-up, 5 runs (144 to 145 atoms): 450 to 1,044 s each on 16 vCPUs (AMD EPYC).", "HSE06 single point without a core hole, in VASP, from a semilocal warm-up, 4 runs (144 to 145 atoms): 1,545 to 1,944 s each on 16 vCPUs (AMD EPYC, Intel Xeon).", "HSE06 single point with a core hole, in VASP, from a semilocal warm-up, 8 runs (144 to 145 atoms): 1,078 to 1,967 s each on 16 vCPUs (AMD EPYC, Intel Xeon).", "PBEsol single points without a core hole and with each, in VASP, from a semilocal warm-up, 5 runs (144 to 145 atoms): 258 to 806 s each on 16 vCPUs (AMD EPYC).", "PBEsol single point without a core hole, in VASP, from a semilocal warm-up (144 atoms): 178 s on 16 vCPUs (AMD EPYC)."]}